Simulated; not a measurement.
{"series": "exchange with a surface group, as the crystal changes (reaction: SiH₄(g) + H* → SiH₃* + H₂(g); face: (001)-2×1; cover of the other sites: H; strain: that of growth on Si; at a surface Si atom)", "what_changes": "the crystal", "about": "These values are gathered from the members' own records, and the series may have further members that aren't given here. A pair of members is compared in the methods that have both. The methods disagree on it if two put it in opposite orders, each by more than any stated margin, and it's otherwise too close to tell if one is within that margin. Signs are counted likewise. A percentage is null where the mean size is within the margin. Agreement between methods doesn't show that they're right.", "quantities": [{"quantity": "the barrier from the lowest earlier minimum on the surface to the saddle, in eV", "methods_and_checks": ["Plane-wave PAW DFT on slabs in the DFT code, with no zero-point terms. A learned potential proposed the structures, r²SCAN+rVV10 converged them, and any other method is a single point on those. This sort of step hasn't been checked against measurements. Where 17 of our saddles' energies from the gas were set against experiments, mostly for small molecules on silicon and metals, r²SCAN+rVV10 was off by 0.38 eV on average (70% of their mean size), and too low in 16. On the same structures the error was 0.30 eV (55%) in rev-vdW-DF2, 0.28 eV (51%) in RPBE. RPBE has no dispersion term, so can put a state that dispersion binds, as it does a large adsorbed molecule, far too high. The methods' agreement is therefore also counted without it. A value “on a cluster” is a hybrid's on the slab, corrected to the named method on a cluster that is cut from it, and so isn't independent of that hybrid's."], "members": [{"member": "Si", "r²SCAN+rVV10": 2.4, "CCSD(T) on a cluster": 2.63, "HSE06-D3(BJ)": 2.47, "rev-vdW-DF2": 2.29, "RPBE": 2.2, "ωB97M-V": 2.57}, {"member": "Si₀.₅Ge₀.₅", "r²SCAN+rVV10": 2.38, "CCSD(T) on a cluster": 2.61, "HSE06-D3(BJ)": 2.45, "rev-vdW-DF2": 2.28, "RPBE": 2.21, "ωB97M-V": 2.55}, {"member": "Si₀.₇₅Ge₀.₂₅", "r²SCAN+rVV10": 2.36, "CCSD(T) on a cluster": 2.56, "HSE06-D3(BJ)": 2.37, "rev-vdW-DF2": 2.24, "RPBE": 2.34, "ωB97M-V": 2.5}], "agreement": {"margin": 0.03, "all methods but CCSD(T) on a cluster and RPBE": {"on_each_member's_sign": {"agree": 3, "disagree": 0}, "on_each_pair's_order": {"agree": 1, "disagree": 0, "too_close_to_tell": 2}}, "all methods": {"on_each_member's_sign": {"agree": 3, "disagree": 0}, "on_each_pair's_order": {"agree": 0, "disagree": 2, "too_close_to_tell": 1}}, "HSE06-D3(BJ) against r²SCAN+rVV10": {"on_each_member's_sign": {"agree": 3, "disagree": 0}, "on_each_pair's_order": {"agree": 1, "disagree": 0, "too_close_to_tell": 2}, "mean_difference": 0.05, "mean_absolute_difference_as_percent_of_the_mean_size": 2.1, "mean_absolute_difference_in_changes_between_members_as_percent_of_their_mean_size": null}, "rev-vdW-DF2 against r²SCAN+rVV10": {"on_each_member's_sign": {"agree": 3, "disagree": 0}, "on_each_pair's_order": {"agree": 1, "disagree": 0, "too_close_to_tell": 2}, "mean_difference": -0.11, "mean_absolute_difference_as_percent_of_the_mean_size": 4.6, "mean_absolute_difference_in_changes_between_members_as_percent_of_their_mean_size": null}, "ωB97M-V against r²SCAN+rVV10": {"on_each_member's_sign": {"agree": 3, "disagree": 0}, "on_each_pair's_order": {"agree": 1, "disagree": 0, "too_close_to_tell": 2}, "mean_difference": 0.16, "mean_absolute_difference_as_percent_of_the_mean_size": 6.7, "mean_absolute_difference_in_changes_between_members_as_percent_of_their_mean_size": null}, "CCSD(T) on a cluster against r²SCAN+rVV10": {"on_each_member's_sign": {"agree": 3, "disagree": 0}, "on_each_pair's_order": {"agree": 1, "disagree": 0, "too_close_to_tell": 2}, "mean_difference": 0.22, "mean_absolute_difference_as_percent_of_the_mean_size": 9.2, "mean_absolute_difference_in_changes_between_members_as_percent_of_their_mean_size": null}, "RPBE against r²SCAN+rVV10": {"on_each_member's_sign": {"agree": 3, "disagree": 0}, "on_each_pair's_order": {"agree": 0, "disagree": 1, "too_close_to_tell": 2}, "mean_difference": -0.13, "mean_absolute_difference_as_percent_of_the_mean_size": 5.5, "mean_absolute_difference_in_changes_between_members_as_percent_of_their_mean_size": null}}}, {"quantity": "the largest rise on the whole way from the reactants to the products, any desorption included, in eV", "methods_and_checks": ["Plane-wave PAW DFT on slabs in the DFT code, with no zero-point terms. A learned potential proposed the structures, r²SCAN+rVV10 converged them, and any other method is a single point on those. This sort of step hasn't been checked against measurements. Where 17 of our saddles' energies from the gas were set against experiments, mostly for small molecules on silicon and metals, r²SCAN+rVV10 was off by 0.38 eV on average (70% of their mean size), and too low in 16. On the same structures the error was 0.30 eV (55%) in rev-vdW-DF2, 0.28 eV (51%) in RPBE. RPBE has no dispersion term, so can put a state that dispersion binds, as it does a large adsorbed molecule, far too high. The methods' agreement is therefore also counted without it. A value “on a cluster” is a hybrid's on the slab, corrected to the named method on a cluster that is cut from it, and so isn't independent of that hybrid's."], "members": [{"member": "Si", "r²SCAN+rVV10": 2.4, "CCSD(T) on a cluster": 2.63, "HSE06-D3(BJ)": 2.47, "rev-vdW-DF2": 2.29, "RPBE": 2.38, "ωB97M-V": 2.57}, {"member": "Si₀.₅Ge₀.₅", "r²SCAN+rVV10": 2.38, "CCSD(T) on a cluster": 2.61, "HSE06-D3(BJ)": 2.45, "rev-vdW-DF2": 2.28, "RPBE": 2.38, "ωB97M-V": 2.55}, {"member": "Si₀.₇₅Ge₀.₂₅", "r²SCAN+rVV10": 2.36, "CCSD(T) on a cluster": 2.56, "HSE06-D3(BJ)": 2.37, "rev-vdW-DF2": 2.24, "RPBE": 2.52, "ωB97M-V": 2.5}], "agreement": {"margin": 0.03, "all methods but CCSD(T) on a cluster and RPBE": {"on_each_member's_sign": {"agree": 3, "disagree": 0}, "on_each_pair's_order": {"agree": 1, "disagree": 0, "too_close_to_tell": 2}}, "all methods": {"on_each_member's_sign": {"agree": 3, "disagree": 0}, "on_each_pair's_order": {"agree": 0, "disagree": 2, "too_close_to_tell": 1}}, "HSE06-D3(BJ) against r²SCAN+rVV10": {"on_each_member's_sign": {"agree": 3, "disagree": 0}, "on_each_pair's_order": {"agree": 1, "disagree": 0, "too_close_to_tell": 2}, "mean_difference": 0.05, "mean_absolute_difference_as_percent_of_the_mean_size": 2.1, "mean_absolute_difference_in_changes_between_members_as_percent_of_their_mean_size": null}, "rev-vdW-DF2 against r²SCAN+rVV10": {"on_each_member's_sign": {"agree": 3, "disagree": 0}, "on_each_pair's_order": {"agree": 1, "disagree": 0, "too_close_to_tell": 2}, "mean_difference": -0.11, "mean_absolute_difference_as_percent_of_the_mean_size": 4.6, "mean_absolute_difference_in_changes_between_members_as_percent_of_their_mean_size": null}, "ωB97M-V against r²SCAN+rVV10": {"on_each_member's_sign": {"agree": 3, "disagree": 0}, "on_each_pair's_order": {"agree": 1, "disagree": 0, "too_close_to_tell": 2}, "mean_difference": 0.16, "mean_absolute_difference_as_percent_of_the_mean_size": 6.7, "mean_absolute_difference_in_changes_between_members_as_percent_of_their_mean_size": null}, "CCSD(T) on a cluster against r²SCAN+rVV10": {"on_each_member's_sign": {"agree": 3, "disagree": 0}, "on_each_pair's_order": {"agree": 1, "disagree": 0, "too_close_to_tell": 2}, "mean_difference": 0.22, "mean_absolute_difference_as_percent_of_the_mean_size": 9.2, "mean_absolute_difference_in_changes_between_members_as_percent_of_their_mean_size": null}, "RPBE against r²SCAN+rVV10": {"on_each_member's_sign": {"agree": 3, "disagree": 0}, "on_each_pair's_order": {"agree": 0, "disagree": 1, "too_close_to_tell": 2}, "mean_difference": 0.0467, "mean_absolute_difference_as_percent_of_the_mean_size": 2.5, "mean_absolute_difference_in_changes_between_members_as_percent_of_their_mean_size": null}}}, {"quantity": "the saddle's energy from the gas, in eV", "methods_and_checks": ["Plane-wave PAW DFT on slabs in the DFT code, with no zero-point terms. A learned potential proposed the structures, r²SCAN+rVV10 converged them, and any other method is a single point on those. This sort of step hasn't been checked against measurements. Where 17 of our saddles' energies from the gas were set against experiments, mostly for small molecules on silicon and metals, r²SCAN+rVV10 was off by 0.38 eV on average (70% of their mean size), and too low in 16. On the same structures the error was 0.30 eV (55%) in rev-vdW-DF2, 0.28 eV (51%) in RPBE. RPBE has no dispersion term, so can put a state that dispersion binds, as it does a large adsorbed molecule, far too high. The methods' agreement is therefore also counted without it. A value “on a cluster” is a hybrid's on the slab, corrected to the named method on a cluster that is cut from it, and so isn't independent of that hybrid's."], "members": [{"member": "Si", "r²SCAN+rVV10": 2.21, "CCSD(T) on a cluster": 2.37, "HSE06-D3(BJ)": 2.17, "rev-vdW-DF2": 2.09, "RPBE": 2.38, "ωB97M-V": 2.31}, {"member": "Si₀.₅Ge₀.₅", "r²SCAN+rVV10": 2.18, "CCSD(T) on a cluster": 2.35, "HSE06-D3(BJ)": 2.14, "rev-vdW-DF2": 2.08, "RPBE": 2.38, "ωB97M-V": 2.28}, {"member": "Si₀.₇₅Ge₀.₂₅", "r²SCAN+rVV10": 2.16, "CCSD(T) on a cluster": 2.3, "HSE06-D3(BJ)": 2.07, "rev-vdW-DF2": 2.05, "RPBE": 2.52, "ωB97M-V": 2.23}], "agreement": {"margin": 0.03, "all methods but CCSD(T) on a cluster and RPBE": {"on_each_member's_sign": {"agree": 3, "disagree": 0}, "on_each_pair's_order": {"agree": 1, "disagree": 0, "too_close_to_tell": 2}}, "all methods": {"on_each_member's_sign": {"agree": 3, "disagree": 0}, "on_each_pair's_order": {"agree": 0, "disagree": 2, "too_close_to_tell": 1}}, "HSE06-D3(BJ) against r²SCAN+rVV10": {"on_each_member's_sign": {"agree": 3, "disagree": 0}, "on_each_pair's_order": {"agree": 1, "disagree": 0, "too_close_to_tell": 2}, "mean_difference": -0.0567, "mean_absolute_difference_as_percent_of_the_mean_size": 2.6, "mean_absolute_difference_in_changes_between_members_as_percent_of_their_mean_size": 100.0}, "rev-vdW-DF2 against r²SCAN+rVV10": {"on_each_member's_sign": {"agree": 3, "disagree": 0}, "on_each_pair's_order": {"agree": 1, "disagree": 0, "too_close_to_tell": 2}, "mean_difference": -0.11, "mean_absolute_difference_as_percent_of_the_mean_size": 5.0, "mean_absolute_difference_in_changes_between_members_as_percent_of_their_mean_size": 40.0}, "ωB97M-V against r²SCAN+rVV10": {"on_each_member's_sign": {"agree": 3, "disagree": 0}, "on_each_pair's_order": {"agree": 1, "disagree": 0, "too_close_to_tell": 2}, "mean_difference": 0.09, "mean_absolute_difference_as_percent_of_the_mean_size": 4.1, "mean_absolute_difference_in_changes_between_members_as_percent_of_their_mean_size": 60.0}, "CCSD(T) on a cluster against r²SCAN+rVV10": {"on_each_member's_sign": {"agree": 3, "disagree": 0}, "on_each_pair's_order": {"agree": 1, "disagree": 0, "too_close_to_tell": 2}, "mean_difference": 0.157, "mean_absolute_difference_as_percent_of_the_mean_size": 7.2, "mean_absolute_difference_in_changes_between_members_as_percent_of_their_mean_size": 60.0}, "RPBE against r²SCAN+rVV10": {"on_each_member's_sign": {"agree": 3, "disagree": 0}, "on_each_pair's_order": {"agree": 0, "disagree": 1, "too_close_to_tell": 2}, "mean_difference": 0.243, "mean_absolute_difference_as_percent_of_the_mean_size": 11.1, "mean_absolute_difference_in_changes_between_members_as_percent_of_their_mean_size": 380.0}}}, {"quantity": "the adsorption energy, in eV", "methods_and_checks": ["Plane-wave PAW DFT on slabs in the DFT code, with no zero-point terms. A learned potential proposed the structures, r²SCAN+rVV10 converged them, and any other method is a single point on those. This sort of step hasn't been checked against measurements. Where 17 of our saddles' energies from the gas were set against experiments, mostly for small molecules on silicon and metals, r²SCAN+rVV10 was off by 0.38 eV on average (70% of their mean size), and too low in 16. On the same structures the error was 0.30 eV (55%) in rev-vdW-DF2, 0.28 eV (51%) in RPBE. RPBE has no dispersion term, so can put a state that dispersion binds, as it does a large adsorbed molecule, far too high. The methods' agreement is therefore also counted without it. A value “on a cluster” is a hybrid's on the slab, corrected to the named method on a cluster that is cut from it, and so isn't independent of that hybrid's."], "members": [{"member": "Si", "r²SCAN+rVV10": -0.19, "CCSD(T) on a cluster": -0.26, "HSE06-D3(BJ)": -0.3, "rev-vdW-DF2": -0.2, "RPBE": 0.18, "ωB97M-V": -0.27}, {"member": "Si₀.₅Ge₀.₅", "r²SCAN+rVV10": -0.2, "CCSD(T) on a cluster": -0.26, "HSE06-D3(BJ)": -0.31, "rev-vdW-DF2": -0.2, "RPBE": 0.17, "ωB97M-V": -0.27}, {"member": "Si₀.₇₅Ge₀.₂₅", "r²SCAN+rVV10": -0.19, "CCSD(T) on a cluster": -0.26, "HSE06-D3(BJ)": -0.3, "rev-vdW-DF2": -0.2, "RPBE": 0.18, "ωB97M-V": -0.27}], "agreement": {"margin": 0.03, "all methods but CCSD(T) on a cluster and RPBE": {"on_each_member's_sign": {"agree": 3, "disagree": 0}, "on_each_pair's_order": {"agree": 0, "disagree": 0, "too_close_to_tell": 3}}, "all methods": {"on_each_member's_sign": {"agree": 0, "disagree": 3}, "on_each_pair's_order": {"agree": 0, "disagree": 0, "too_close_to_tell": 3}}, "HSE06-D3(BJ) against r²SCAN+rVV10": {"on_each_member's_sign": {"agree": 3, "disagree": 0}, "on_each_pair's_order": {"agree": 0, "disagree": 0, "too_close_to_tell": 3}, "mean_difference": -0.11, "mean_absolute_difference_as_percent_of_the_mean_size": 56.9, "mean_absolute_difference_in_changes_between_members_as_percent_of_their_mean_size": null}, "rev-vdW-DF2 against r²SCAN+rVV10": {"on_each_member's_sign": {"agree": 3, "disagree": 0}, "on_each_pair's_order": {"agree": 0, "disagree": 0, "too_close_to_tell": 3}, "mean_difference": -0.00667, "mean_absolute_difference_as_percent_of_the_mean_size": 3.4, "mean_absolute_difference_in_changes_between_members_as_percent_of_their_mean_size": null}, "ωB97M-V against r²SCAN+rVV10": {"on_each_member's_sign": {"agree": 3, "disagree": 0}, "on_each_pair's_order": {"agree": 0, "disagree": 0, "too_close_to_tell": 3}, "mean_difference": -0.0767, "mean_absolute_difference_as_percent_of_the_mean_size": 39.7, "mean_absolute_difference_in_changes_between_members_as_percent_of_their_mean_size": null}, "CCSD(T) on a cluster against r²SCAN+rVV10": {"on_each_member's_sign": {"agree": 3, "disagree": 0}, "on_each_pair's_order": {"agree": 0, "disagree": 0, "too_close_to_tell": 3}, "mean_difference": -0.0667, "mean_absolute_difference_as_percent_of_the_mean_size": 34.5, "mean_absolute_difference_in_changes_between_members_as_percent_of_their_mean_size": null}, "RPBE against r²SCAN+rVV10": {"on_each_member's_sign": {"agree": 0, "disagree": 3}, "on_each_pair's_order": {"agree": 0, "disagree": 0, "too_close_to_tell": 3}, "mean_difference": 0.37, "mean_absolute_difference_as_percent_of_the_mean_size": 191.4, "mean_absolute_difference_in_changes_between_members_as_percent_of_their_mean_size": null}}}, {"quantity": "the reaction energy, in eV", "methods_and_checks": ["Plane-wave PAW DFT on slabs in the DFT code, with no zero-point terms. A learned potential proposed the structures, r²SCAN+rVV10 converged them, and any other method is a single point on those. This sort of step hasn't been checked against measurements. Where 17 of our saddles' energies from the gas were set against experiments, mostly for small molecules on silicon and metals, r²SCAN+rVV10 was off by 0.38 eV on average (70% of their mean size), and too low in 16. On the same structures the error was 0.30 eV (55%) in rev-vdW-DF2, 0.28 eV (51%) in RPBE. RPBE has no dispersion term, so can put a state that dispersion binds, as it does a large adsorbed molecule, far too high. The methods' agreement is therefore also counted without it. A value “on a cluster” is a hybrid's on the slab, corrected to the named method on a cluster that is cut from it, and so isn't independent of that hybrid's."], "members": [{"member": "Si", "r²SCAN+rVV10": -0.17, "CCSD(T) on a cluster": -0.14, "HSE06-D3(BJ)": -0.28, "rev-vdW-DF2": -0.21, "RPBE": 0.02, "ωB97M-V": -0.09}, {"member": "Si₀.₅Ge₀.₅", "r²SCAN+rVV10": -0.17, "CCSD(T) on a cluster": -0.14, "HSE06-D3(BJ)": -0.29, "rev-vdW-DF2": -0.21, "RPBE": 0.01, "ωB97M-V": -0.1}, {"member": "Si₀.₇₅Ge₀.₂₅", "r²SCAN+rVV10": -0.17, "CCSD(T) on a cluster": -0.14, "HSE06-D3(BJ)": -0.28, "rev-vdW-DF2": -0.21, "RPBE": 0.01, "ωB97M-V": -0.09}], "agreement": {"margin": 0.03, "all methods but CCSD(T) on a cluster and RPBE": {"on_each_member's_sign": {"agree": 3, "disagree": 0}, "on_each_pair's_order": {"agree": 0, "disagree": 0, "too_close_to_tell": 3}}, "all methods": {"on_each_member's_sign": {"agree": 0, "disagree": 0, "too_close_to_tell": 3}, "on_each_pair's_order": {"agree": 0, "disagree": 0, "too_close_to_tell": 3}}, "HSE06-D3(BJ) against r²SCAN+rVV10": {"on_each_member's_sign": {"agree": 3, "disagree": 0}, "on_each_pair's_order": {"agree": 0, "disagree": 0, "too_close_to_tell": 3}, "mean_difference": -0.113, "mean_absolute_difference_as_percent_of_the_mean_size": 66.7, "mean_absolute_difference_in_changes_between_members_as_percent_of_their_mean_size": null}, "rev-vdW-DF2 against r²SCAN+rVV10": {"on_each_member's_sign": {"agree": 3, "disagree": 0}, "on_each_pair's_order": {"agree": 0, "disagree": 0, "too_close_to_tell": 3}, "mean_difference": -0.04, "mean_absolute_difference_as_percent_of_the_mean_size": 23.5, "mean_absolute_difference_in_changes_between_members_as_percent_of_their_mean_size": null}, "ωB97M-V against r²SCAN+rVV10": {"on_each_member's_sign": {"agree": 3, "disagree": 0}, "on_each_pair's_order": {"agree": 0, "disagree": 0, "too_close_to_tell": 3}, "mean_difference": 0.0767, "mean_absolute_difference_as_percent_of_the_mean_size": 45.1, "mean_absolute_difference_in_changes_between_members_as_percent_of_their_mean_size": null}, "CCSD(T) on a cluster against r²SCAN+rVV10": {"on_each_member's_sign": {"agree": 3, "disagree": 0}, "on_each_pair's_order": {"agree": 0, "disagree": 0, "too_close_to_tell": 3}, "mean_difference": 0.03, "mean_absolute_difference_as_percent_of_the_mean_size": 17.6, "mean_absolute_difference_in_changes_between_members_as_percent_of_their_mean_size": null}, "RPBE against r²SCAN+rVV10": {"on_each_member's_sign": {"agree": 0, "disagree": 0, "too_close_to_tell": 3}, "on_each_pair's_order": {"agree": 0, "disagree": 0, "too_close_to_tell": 3}, "mean_difference": 0.183, "mean_absolute_difference_as_percent_of_the_mean_size": 107.8, "mean_absolute_difference_in_changes_between_members_as_percent_of_their_mean_size": null}}}]}